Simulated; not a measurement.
{"formula": "Rb3Ti3O(PO4)3(P2O7)", "space_group": "Pca2_1", "property": "relaxed structure and ground state", "method": {"name": "rev-vdW-DF2", "program": "VASP 6.6.1", "in_general": "The crystal is relaxed with density functional theory in VASP, a plane-wave PAW code, using rev-vdW-DF2, a nonlocal van der Waals functional, with spin. DFT starts from a learned potential's guess (PET-MAD or PET-OMat) where that lies near the starting structure, and from the starting structure too where the guess goes far. A few collinear magnetic orders are tried wherever a moment survives, and the relaxation keeps the starting symmetry unless such an order lowers it. All this is at 0 K, for perfectly ordered crystals, without zero-point energy, spin–orbit coupling or a Hubbard U. VASP gives the energies, forces and stresses, and our own optimiser moves the atoms and the cell, with the stress corrected for the finite cutoff."}, "structure": {"cell": {"a": 18.359, "b": 6.339, "c": 14.859}, "sites": [["Rb", "4a", 0.148, 0.1338, 0], ["Rb", "4a", 0.1542, 0.1282, 0.5535], ["Rb", "4a", 0.1761, 0.1512, 0.2785], ["Ti", "4a", 0.044, 0.7437, 0.1513], ["Ti", "4a", 0.0523, 0.7439, 0.3886], ["Ti", "4a", 0.148, 0.7528, 0.7816], ["P", "4a", 0.004, 0.2459, 0.4188], ["P", "4a", 0.0111, 0.755, 0.6229], ["P", "4a", 0.103, 0.255, 0.7772], ["P", "4a", 0.2222, 0.639, 0.1293], ["P", "4a", 0.2275, 0.642, 0.438], ["O", "4a", 0.0152, 0.7573, 0.0188], ["O", "4a", 0.0293, 0.7576, 0.5222], ["O", "4a", 0.0353, 0.4405, 0.1471], ["O", "4a", 0.0389, 0.0559, 0.1473], ["O", "4a", 0.0509, 0.4407, 0.3951], ["O", "4a", 0.0528, 0.0552, 0.3945], ["O", "4a", 0.0535, 0.2532, 0.8612], ["O", "4a", 0.0603, 0.2509, 0.6883], ["O", "4a", 0.0657, 0.7597, 0.8605], ["O", "4a", 0.0707, 0.7487, 0.268], ["O", "4a", 0.0836, 0.7632, 0.6768], ["O", "4a", 0.1473, 0.7458, 0.1137], ["O", "4a", 0.1518, 0.4535, 0.7796], ["O", "4a", 0.1558, 0.0649, 0.7811], ["O", "4a", 0.1568, 0.756, 0.4101], ["O", "4a", 0.2087, 0.7593, 0.892], ["O", "4a", 0.2213, 0.4027, 0.1328], ["O", "4a", 0.2283, 0.4063, 0.4315], ["O", "4a", 0.231, 0.7204, 0.5427], ["O", "4a", 0.2382, 0.7553, 0.7068]], "relaxed_in": "rev-vdW-DF2", "starting_structure": "a measured one from the Crystallography Open Database", "before_relaxation": {"space_group": "Pca2_1", "cell": {"a": 18.281, "b": 6.293, "c": 14.773}, "sites": [["Rb", "4a", 0.1493, 0.1345, 0], ["Rb", "4a", 0.1544, 0.1315, 0.5541], ["Rb", "4a", 0.1751, 0.1556, 0.2783], ["Ti", "4a", 0.0444, 0.7429, 0.1531], ["Ti", "4a", 0.051, 0.7427, 0.3904], ["Ti", "4a", 0.1474, 0.7527, 0.7808], ["P", "4a", 0.0018, 0.246, 0.4208], ["P", "4a", 0.0098, 0.7555, 0.6241], ["P", "4a", 0.1029, 0.2556, 0.7772], ["P", "4a", 0.2228, 0.645, 0.1281], ["P", "4a", 0.2265, 0.6449, 0.4366], ["O", "4a", 0.0163, 0.7577, 0.0199], ["O", "4a", 0.0284, 0.7577, 0.5237], ["O", "4a", 0.0357, 0.4382, 0.1477], ["O", "4a", 0.0393, 0.0532, 0.1478], ["O", "4a", 0.0494, 0.4421, 0.396], ["O", "4a", 0.0506, 0.0568, 0.396], ["O", "4a", 0.054, 0.2557, 0.8624], ["O", "4a", 0.0594, 0.2524, 0.6902], ["O", "4a", 0.0672, 0.7606, 0.862], ["O", "4a", 0.071, 0.748, 0.269], ["O", "4a", 0.0819, 0.7624, 0.6776], ["O", "4a", 0.1481, 0.7482, 0.1167], ["O", "4a", 0.1518, 0.4552, 0.78], ["O", "4a", 0.1548, 0.0643, 0.7798], ["O", "4a", 0.1546, 0.7575, 0.4126], ["O", "4a", 0.2128, 0.7625, 0.887], ["O", "4a", 0.2221, 0.4075, 0.1323], ["O", "4a", 0.2277, 0.4116, 0.4312], ["O", "4a", 0.2347, 0.7253, 0.5399], ["O", "4a", 0.2357, 0.7586, 0.7039]]}}, "values": {"volume_Å3_per_atom": 13.94, "density_g_per_cm3": 3.36, "formation_energy_eV_per_atom": -2.648, "band_gap_eV": 2.68, "least_direct_gap_eV": 2.73, "magnetic_order": "none"}, "measured": ["The calculation began from the structure of COD 2010096 (Duhlev, Acta Crystallographica Section C, 1994, doi:10.1107/S010827019400079X)."], "notes_on_the_results": {"notes": ["Relaxed Rb₃Ti₃O(PO₄)₃(P₂O₇): space group Pca2_1, 124 atoms in the primitive cell, 13.94 Å³ per atom, 3.36 g/cm³", "Neighbours: Rb1 has 12 O at 2.80 to 3.58 Å [1 more O at 3.85 Å]. Rb2 has 10 O at 2.76 to 3.41 Å [2 more O at 3.61 to 3.63 Å]. Rb3 has 9 O at 2.81 to 3.41 Å [3 more O at 3.59 to 3.69 Å]. Ti1, Ti2 and Ti3 have 6 O at 1.80 to 2.04 Å [TiO₆ octahedron, uneven bonds, angles 85 to 94°]. P1, P2, P3, P4 and P5 have 4 O at 1.50 to 1.63 Å. O1, O2, O4 and O15 have 1 P at 1.53 to 1.55 Å, 1 Ti at 1.95 to 2.04 Å (P–O–Ti 144 to 177°) and 2 Rb at 3.01 to 3.42 Å. O3, O9 and O13 have 1 P at 1.55 Å and 1 Ti at 1.90 to 1.93 Å (P–O–Ti 142 to 175°). O5, O11, O16 and O20 have 1 P at 1.55 to 1.56 Å, 1 Ti at 1.92 to 1.99 Å (P–O–Ti 141 to 158°) and 1 Rb at 3.07 to 3.41 Å. O6 has 1 P at 1.55 Å, 1 Ti at 1.98 Å (P–O–Ti 142°) and 2 Rb at 2.91 and 3.04 Å. O7, O8 and O12 have 1 P at 1.54 to 1.55 Å, 1 Ti at 1.98 to 1.99 Å (P–O–Ti 137 to 144°) and 1 Rb at 2.76 to 2.98 Å. O10 has 2 Ti at 1.80 and 1.82 Å (153° apart) and 1 Rb at 3.21 Å. O14 has 1 P at 1.55 Å, 1 Ti at 1.98 Å (P–O–Ti 137°) and 3 Rb (1 at 3.13, 1 at 3.29 and 1 at 3.41 Å). O17 and O18 have 1 P at 1.50 Å and 3 Rb at 2.81 to 3.10 Å. O19 has 2 P at 1.63 Å (132° apart) and 1 Rb at 2.95 Å. The shortest Rb–P distance is 3.49 Å, Ti–Ti 3.53 Å, Rb–Rb 3.72 Å and Rb–Ti 3.81 Å.", "Formation energy: −2.648 eV per atom, from bcc Rb (space group Im-3m), ω-Ti (space group P6/mmm; rev-vdW-DF2 puts this form 11 meV per atom lower than hcp Ti), black P (space group Cmce; measured enthalpies usually start from red P or else from white P, which lies higher) and O₂ molecules.", "Magnetism: no moments survive from a start with parallel spins.", "Band gap (rev-vdW-DF2): 2.68 eV, indirect, from Γ to a point near k = (0, 0.33, 0). The least direct gap is 2.73 eV, at Γ. Here k is in the reciprocal axes of the conventional cell."]}, "run_times": {"this_calculation": ["The learned potential PET-MAD, first guess at the structure, which DFT may not use (124 atoms): 45 s on 4 vCPUs (AMD EPYC).", "VASP, rev-vdW-DF2 single point, 2 runs (124 atoms): 58 min (4 k-points, spin-polarised, light settings) and 98 min (12 k-points) on 32 vCPUs (AMD EPYC).", "The learned potential PET-OMat, finite-difference Hessian to precondition DFT's relaxation (124 atoms): 67 s on 4 vCPUs (AMD EPYC).", "VASP, rev-vdW-DF2 relaxation (124 atoms, 4 k-points, 5 steps): 7.7 h on 32 vCPUs (Intel Xeon).", "VASP, rev-vdW-DF2 single point with band energies, unfinished (124 atoms, 6 k-points): 10 h on 32 vCPUs (Intel Xeon).", "VASP, rev-vdW-DF2 single point with band energies (124 atoms, 12 k-points, bands at 36 k-points): 7.5 h on 32 vCPUs (AMD EPYC).", "Together these used 890 vCPU-hours."]}}